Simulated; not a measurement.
{"formula": "Ta3Nb4W", "space_group": "P4/mmm", "property": "optical response and colour of a metal", "method": {"name": "r²SCAN", "program": "dft", "known_error": "In our tests on 21 metals, its reflectance near 633 nm missed the measured one by 4 percentage points in the median, but by 19 to 28 in copper, TiN and AuAl₂, and in an earlier test by 38 in VN."}, "notes": ["The spectrum is that of independent particles, without local fields or spin–orbit coupling. The free electrons' damping isn't calculated, but taken as 0.1 eV. The transitions between bands are smeared by 0.1 eV, and their lifetimes, which would smooth peaks and dips, are left out.", "A reflectance is a flat surface's at normal incidence, and the colour is that of its mirror reflection in daylight. They and ε are means over polarisations. The film is free-standing and has that mean ε, and the sunlight is AM1.5G. The sphere is far smaller than the wavelength, and a value for a range is a mean over photon energy. The dip is the lowest clear local minimum from 390 to 750 nm, and its place is only rough.", "The lowest plasmon is taken as the first energy at which ε₁ rises through zero with an ε₂ under 2, or under 5 if that zero is sharp. The strongest peak of energy loss can lie far higher. Over 8 eV ε₁ often grazes zero, so the plasmon can be many eV wide, and another zero could have counted. Its energy hasn't been tested against measurement."], "structure": {"cell": {"a": 4.641, "c": 6.57}, "sites": [["Ta", "1a", 0, 0, 0], ["Ta", "1b", 0, 0, 0.5], ["Ta", "1c", 0.5, 0.5, 0], ["Nb", "4i", 0, 0.5, 0.2546], ["W", "1d", 0.5, 0.5, 0.5]], "relaxed_in": "r²SCAN", "starting_structure": "a calculated one from the Alexandria database"}, "values": {"unscreened_plasma_energy_of_free_electrons_eV": 8.17, "polarisation_of_plasmon_and_onset": "none, as they are those of the mean ε", "lowest_plasmon_eV": 11.63, "interband_onset_eV": null, "reflectance_percent": {"450 nm": 51, "550 nm": 50, "633 nm": 50, "650 nm": 51}, "permittivity_at_633_nm": {"ε1": -0.43, "ε2": 16}, "dip_in_reflectance": {"wavelength_nm": 600, "reflectance_percent": 50}, "interband_ε2": {"0.5 eV": 33, "0.75 eV": 11, "1 eV": 7.3, "1.25 eV": 7.6, "1.5 eV": 10, "2 eV": 15, "3 eV": 20, "5 eV": 22}, "plasmonic_quality_−ε1/ε2_at_633_nm": 0.03, "colour_CIELAB": {"L*": 76, "a*": 0, "b*": -1, "C*": 1}, "sunlight_absorbed_by_an_opaque_piece_percent": 32, "daylight_through_a_10_nm_film_percent": 25, "width_of_hyperbolic_range_eV": 0.0, "absorption_of_a_small_sphere_in_water_um2_per_um3": {"400 to 700 nm": 14, "700 to 1350 nm": 5.3}, "mean_interband_ε2_from_800_to_2500_nm": 11}, "ground_state": {"method": "r²SCAN", "program": "dft", "energy_above_hull_meV_per_atom": 32, "magnetic_order": "none"}, "notes_on_the_results": {"notes": ["The mean ε₁ first rises through zero at 1.99 eV, but with an ε₂ of 16 that is too damped to count as a plasmon. The lowest zero that is sharp, or has little loss, is the plasmon at 11.63 eV.", "Up to 8 eV, the mean ε₂ of the transitions between bands has local peaks of 20 at 3.0 eV and 23 at 5.1 eV. It is already over 1 at 0.3 eV, the lowest energy that is looked at, so no onset is given. A clear window, in which it stays under 1 just above the plasmon, is looked for only where the plasmon lies under 5 eV.", "Between 0.5 and 5 eV, a small sphere of it in water absorbs with its most prominent peak at 4.04 eV, where its cross-section for each volume is 30 μm² per μm³ and ε is 1.0 + 13i. The sphere's plasmon needs ε₁ near −3.5 and a small ε₂."]}, "run_times": {"this_property": ["r²SCAN single point with independent-particle optics (8 atoms, 400 k-points, 100-point k-mesh for the optics, 138 bands, k·p interpolation between the k-points): 47 s on 4 vCPUs (AMD EPYC)."]}}